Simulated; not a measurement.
{"formula": "CoNiSi4", "space_group": "P4/mmm", "property": "surface energy and work function", "of": {"face": "(1 0 0)", "termination": "half a plane of NiSi2, with CoSi2 at 1.89 Å beneath it as cut"}, "method": {"name": "r²SCAN on a slab", "program": "dft", "known_error": "In our r²SCAN tests, work functions were 0.2 eV too low on average and up to 0.7 (37 faces of 16 crystals), and five elements' mean surface energies within 21% of measurement; compounds' are untested."}, "notes": ["The slab has no spin, so any moment that Co or Ni would take up at the face is left out.", "The surface stress is rough: in our test on one face of a metal, it went from 0.8 to 1.9 N/m with the mesh and the thickness.", "The cut leaves half of one plane on each side, and a face that ends in a whole plane can have very different values.", "The cut breaks 24.9 Si–Si (2.62 to 2.67 Å), 9.9 Co–Si (2.30 Å) and 9.9 Ni–Si (2.32 Å) bonds per nm², for the two new faces together.", "The slab is bare and stoichiometric. A learned potential (PET-OMat) chose its cut and starting positions, from which r²SCAN relaxed it. A reconstruction may have been missed, and no other thickness was tried."], "structure": {"cell": {"a": 3.773, "c": 5.33}, "sites": [["Co", "1a", 0, 0, 0], ["Ni", "1d", 0.5, 0.5, 0.5], ["Si", "4i", 0, 0.5, 0.2458]], "relaxed_in": "r²SCAN", "starting_structure": "an ordered model of a disordered alloy, made by putting other elements into a structure from the Materials Project or the Crystallography Open Database and relaxing it with the learned potential PET-OMat", "slab": {"atoms": 48, "thickness_A": 15.1, "surface_cell": {"a": 3.77, "b": 10.66, "gamma": 90.0}}}, "values": {"surface_energy_J_per_m2": 1.77, "work_function_eV": 4.98, "tensile_surface_stress_averaged_over_directions_N_per_m": 1.7, "outer_atoms_move_out_from_slab_middle_A": {"Ni": -0.06, "Si": -0.14}}, "ground_state": {"method": "r²SCAN", "program": "dft", "energy_above_hull_meV_per_atom": 0, "magnetic_order": "none"}, "notes_on_the_results": {"notes": ["Another cut of this face gives 1.75 J/m², as the mean of its two sides."]}, "run_times": {"this_property": ["The learned potential PET-OMat, first guess at the structure, which DFT may not use (6 atoms): 8 s on 4 vCPUs (Intel Xeon).", "The learned potential PET-OMat, screening and relaxations of candidate slabs, 3 runs (at most 112 atoms): from 47 s (1 face) to 2.1 min (13 faces) on 16 vCPUs, summing to 4.0 min.", "r²SCAN relaxation in a fixed cell, 5 runs (cell with vacuum): from 22 s (36 atoms, 49 k-points, 5 steps) to 35 s (48 atoms, 40 k-points, 5 steps) on 16 vCPUs (AMD EPYC), summing to 2.2 min.", "r²SCAN single point, 7 runs: from 8 s (12 atoms, 1,573 k-points) to 69 s (48 atoms, 90 k-points, cell with vacuum) on 16 vCPUs (AMD EPYC), summing to 3.3 min.", "r²SCAN single point, 2 runs (6 atoms, 2,970 k-points): 30 to 53 s each on 4 vCPUs.", "Together these used 2.6 vCPU-hours.", "These runs were for 5 cuts of its faces together."]}}